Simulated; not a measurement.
{"formula": "BaAg2GeSeS3", "space_group": "P1", "property": "band gap under pressure", "method": {"name": "r²SCAN+rVV10, from cells of slightly less and more volume with the shape and atoms relaxed, at 0 K", "program": "dft", "known_error": "In our tests of r²SCAN on nine mostly stiff crystals without moments, the gap's dE/d ln V was on average 1.0 eV from the measured one and its dE/dP 7 meV per GPa, though a soft crystal's error per GPa can be many times that."}, "notes": ["The remaining notes are on the crystal's structure and ground state.", "r²SCAN+rVV10 puts Cu's and Ag's filled d levels too high, so such a compound's gap is typically 0.6 to 1.1 eV too narrow, and can close."], "values": {"gap_slope_with_pressure_meV_per_GPa": -29.6, "gap_slope_with_log_volume_eV": 1.24, "least_direct_gap_slope_with_log_volume_eV": 1.66, "hydrostatic_bulk_modulus_GPa": 41.8}, "structure": {"cell": {"a": 6.277, "b": 6.322, "c": 6.339, "alpha": 112.53, "beta": 114.52, "gamma": 100.87}, "sites": [["Ag", "1a", 0, 0, 0], ["Ag", "1a", 0.4023, 0.3737, 0.0019], ["Ba", "1a", 0.2057, 0.6828, 0.5144], ["Ge", "1a", 0.6871, 0.1674, 0.4903], ["Se", "1a", 0.0421, 0.5291, 0.8887], ["S", "1a", 0.3405, 0.1977, 0.4896], ["S", "1a", 0.669, 0.1493, 0.1257], ["S", "1a", 0.7282, 0.8301, 0.5014]], "relaxed_in": "r²SCAN+rVV10", "starting_structure": "a calculated one from the Open Quantum Materials Database"}, "ground_state": {"method": "r²SCAN+rVV10", "program": "dft", "energy_above_hull_meV_per_atom": 2, "band_gap_eV": 0.87, "magnetic_order": "none"}, "notes_on_the_results": {"notes": ["With 2% less and more volume (steps of 0.02 in ln V), and the shape and atoms relaxed, the pressure changes by +0.89 and −0.78 GPa, which is a bulk modulus of 41.8 GPa. Each 1% of volume changes a by 0.37%, b by 0.35% and c by 0.35%, and the angles too.", "The r²SCAN+rVV10 gap changes by −22 meV when squeezed and by +28 meV when stretched, so dE/d ln V is 1.24 eV and dE/dP is −29.6 meV per GPa.", "The least direct gap changes by −31 meV when squeezed and by +35 meV when stretched, so its dE/d ln V is 1.66 eV and its dE/dP is −39.8 meV per GPa."]}, "run_times": {"this_property": ["r²SCAN+rVV10 relaxation in a fixed cell, 9 runs (8 atoms, 6×6×6 k-mesh): from 25 s (2 steps) to 52 s (5 steps) on 16 vCPUs (AMD EPYC), summing to 6.0 min.", "r²SCAN+rVV10 single point with band energies, 3 runs (8 atoms, 5×5×5 k-mesh, bands at 106 k-points): 13 to 16 s each on 16 vCPUs (AMD EPYC), summing to 45 s.", "Together these used 1.8 vCPU-hours."]}}